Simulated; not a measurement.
{"formula": "YPO4", "space_group": "I4_1/amd", "property": "the electronic and static permittivities, Born charges and optical vibrations at Γ", "method": {"name": "the dielectric response, starting from the crystal as relaxed in B3LYP", "program": "our DFT code", "run_in": "B3LYP", "as_run": ["Our DFT code calculated the response to a field and the vibrations at Γ by perturbation theory in B3LYP, for the relaxed crystal."], "by_quantity": ["birefringence: B3LYP, of the electrons alone, at long wavelengths; in size", "refractive index: B3LYP, of the electrons alone, at long wavelengths"], "in_general": "Perturbation theory gives the electronic permittivity and, except in most magnets, the Born charges. Where it can't take the ground state's functional, another stands in. Harmonic vibrations give the ions' part. Against measurements, r²SCAN's electronic permittivity was typically 5% off (HSE06's 2%), at worst 31% high or 66% low, and the top frequency 3%. Across 120 crystals, r²SCAN's static permittivity was typically 4% off below 20, and 21% above. Our DFT code gives the electrons' response and force constants. A repeat uses VASP. Our own scripts take slopes where runs give only forces or Berry phases, impose symmetry and sum rules, find the modes, and apply Gonze and Lee's formulas."}, "notes": ["Our DFT code calculated the response to a field and the vibrations at Γ by perturbation theory in B3LYP, for the relaxed crystal."], "values": {"electronic_permittivity": 2.99, "static_permittivity": 8.8, "refractive_index": 1.728, "birefringence": 0.101, "lowest_optical_vibration_at_Γ_in_cm⁻¹": 132, "highest_vibration_at_Γ_without_the_longitudinal_shift_in_cm⁻¹": 1046, "highest_vibration_at_Γ_with_the_longitudinal_shift_in_cm⁻¹": 1176}, "structure": {"origin_choice": 2, "cell": {"a": 6.956, "c": 6.059}, "sites": [["Y", "4a", 0, 0.75, 0.125], ["P", "4b", 0, 0.25, 0.375], ["O", "16h", 0, 0.0768, 0.2159]], "relaxed_in": "B3LYP", "starting_structure": "a measured one from the Crystallography Open Database"}, "notes_on_the_results": {"notes": ["Electronic permittivity ε∞, with the ions held: 2.87 in the plane of a and b and 3.22 along c, with a mean of 2.99. Well below the gap and above the vibrations, the mean gives a refractive index of 1.728, and the birefringence is 0.101, with the higher index for a field along c.", "Born charges in e, as means over directions: Y +3.88, P +3.72 (principal values +3.39, +3.39 and +4.39), O −1.90 (principal values −2.86, −1.78 and −1.06).", "Static permittivity, with the ions free and the cell held: 8.44 in the plane of a and b and 9.43 along c, with a mean of 8.77. Of the 5.78 that the ions add to the mean, 2.91 comes from the vibration at 211 cm⁻¹ (kinetic energy 50% Y, 38% O and 13% P), 1.72 from that at 290 cm⁻¹ (49% Y and 45% O) and 0.51 from that at 975 cm⁻¹ (58% O and 42% P). The polar vibrations' mean frequency, weighted by what each adds and taken over inverse squares, is 256 cm⁻¹.", "Optical vibrations at Γ, without the longitudinal shift, run from 132 to 1046 cm⁻¹, and number 33. The lowest one's kinetic energy is 100% O, and the highest one's 54% O and 46% P. With the field that a long polar wave brings, the highest frequency in any direction is 1176 cm⁻¹."]}, "run_times": {"this_calculation": ["Our DFT code, B3LYP DFPT Γ-point phonons with their ground state (12 atoms, 4×4×4 k-mesh): 5.1 min on 16 vCPUs (Intel Xeon).", "Our DFT code, B3LYP single point (12 atoms, 3×3×3 k-mesh): 5 s on 16 vCPUs (AMD EPYC).", "Our DFT code, B3LYP DFPT permittivity and Born charges with their ground state (12 atoms, 3×3×3 k-mesh): 55 s on 16 vCPUs (AMD EPYC).", "Together these used 97 vCPU-minutes."]}}